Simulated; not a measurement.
{"formula": "Sc3Pd7", "space_group": "C2/m", "property": "Bader charges", "method": {"name": "r²SCAN, with Bader's analysis of the density", "program": "our DFT code", "known_error": "In our tests on over 100 crystals, our DFT code's and VASP's mean charges of an element differed by 0.01 e in the median, and by about 0.3 e at most, in perchlorates, where our DFT code's match a calculation with all the electrons."}, "notes": ["Sites are numbered by element in the order of the structure's list, and are given only where an element's atoms differ by 0.05 e or more.", "A Bader charge is not an oxidation state: in a salt it's usually smaller, and in an alloy it also counts how the atoms share the space.", "Our own script averages the atoms' charges, and gives any maximum of the density on a bond between two like atoms of a non-metal or metalloid to those atoms.", "Electrons between the atoms, as in an electride, count as an atom's unless the density has a maximum there."], "structure": {"cell": {"a": 14.621, "b": 4.038, "c": 5.607, "beta": 104}, "sites": [["Sc", "2a", 0, 0, 0], ["Sc", "4i", 0.1886, 0, 0.6299], ["Pd", "2c", 0, 0, 0.5], ["Pd", "4i", 0.2029, 0, 0.1257], ["Pd", "4i", 0.3955, 0, 0.6792], ["Pd", "4i", 0.4033, 0, 0.1846]], "relaxed_in": "r²SCAN", "starting_structure": "a calculated one from the Alexandria database"}, "values": {"mean_charges_e": {"Sc": 1.63, "Pd": -0.7}, "charges_of_unlike_sites_e": {"Pd1": -0.62, "Pd2": -0.81, "Pd3": -0.73, "Pd4": -0.6}, "mean_basin_volumes_Å3": {"Sc": 10.1, "Pd": 18.6}}, "ground_state": {"method": "r²SCAN", "program": "our DFT code", "energy_above_hull_meV_per_atom": 0, "magnetic_order": "none"}, "run_times": {"this_property": ["Our DFT code, r²SCAN single point with Bader charges (10 atoms, 576 k-points): 16 s on 16 vCPUs (AMD EPYC)."]}}